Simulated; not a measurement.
{"formula": "LiTl2SnBr5", "space_group": "Cmc2_1", "property": "band gap", "method": {"name": "HSE06, without phonons or spin–orbit coupling, but for the values that name the coupling", "program": "dft", "known_error": "In our tests on 150 semiconductors to which it gave 1 to 4 eV, HSE06 missed the measured gap by 0.3 eV on average, and was up to about 1 eV too narrow in ionic ones."}, "notes": ["The change that spin–orbit coupling makes to the gap is from HSE06 made self-consistent with it.", "In our tests on five halides of Tl or Pb, HSE06's gap with the coupling was 0.4 to 1.0 eV narrower than the measured one.", "Coordinates of k are in the reciprocal axes of the conventional cell."], "caution": "The crystal's structure or ground state is in some doubt; see the notes after the results.", "structure": {"cell": {"a": 4.392, "b": 18.762, "c": 13.461}, "sites": [["Li", "4a", 0, 0.0399, 0], ["Tl", "4a", 0, 0.3731, 0.0823], ["Tl", "4a", 0, 0.3979, 0.7311], ["Sn", "4a", 0, 0.3111, 0.3773], ["Br", "4a", 0, 0.0145, 0.6678], ["Br", "4a", 0, 0.166, 0.4045], ["Br", "4a", 0, 0.1769, 0.0314], ["Br", "4a", 0, 0.2156, 0.7325], ["Br", "4a", 0, 0.4886, 0.4192]], "relaxed_in": "r²SCAN+rVV10", "starting_structure": "a calculated one from the Alexandria database"}, "values": {"band_gap_eV": 2.85, "gap_type": "indirect", "valence_top_at": "zone-boundary point k = (0, 1, 0)", "conduction_bottom_at": "Γ", "least_direct_gap_eV": 3.07, "least_direct_gap_at": "zone-boundary point k = (0, 1, 0)", "band_gap_with_spin_orbit_eV": 2.74, "least_direct_gap_with_spin_orbit_eV": 2.96}, "ground_state": {"method": "r²SCAN+rVV10", "program": "dft", "energy_above_hull_meV_per_atom": 18, "band_gap_eV": 2.41, "band_gap_with_spin_orbit_eV": 2.31, "magnetic_order": "none"}, "notes_on_the_results": {"notes": ["The remaining notes are on the crystal's structure and ground state.", "The crystal's relaxation moved far from the starting structure."]}, "run_times": {"this_property": ["HSE06 single point with band energies (18 atoms, 20 k-points, bands at 4 k-points): 16 s on 32 vCPUs (AMD EPYC).", "HSE06 single point with band energies (18 atoms, 10 k-points, bands at 2 k-points): 14 s on 16 vCPUs (AMD EPYC).", "HSE06+SOC single point with band energies (18 atoms, 10 k-points, bands at 2 k-points): 54 s on 32 vCPUs (AMD EPYC).", "Together these used 41 vCPU-minutes."]}}